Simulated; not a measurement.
{"formula": "Ba2MgIn4Al3", "space_group": "P-4m2", "property": "orbital make-up of the electronic states", "method": {"name": "r²SCAN, with Löwdin's projections of the states", "program": "our DFT code", "known_error": "In our tests on 61 crystals, our DFT code and VASP agreed within 0.05 eV on a centre and 1 point on a share nine times in ten, but another choice of orbitals often changes a share by 10 to 60% of itself, and typically moves a centre by 0.1 eV, or by 0.3 for an early metal's d and 0.7 for a metal's p."}, "notes": ["Our DFT code projects the states on free atoms' orbitals, made orthogonal by Löwdin's method, and our own script averages over energy, so counts and shares are approximate.", "A shell's centre is the mean energy of the middle 80% of its filled states, over all its element's atoms, and its marks are the means around their 10% and 90% points. Its count includes its share of the bonds, so a formally empty shell has one too.", "Energies are from the Fermi level, and states are counted down to −17 eV. A shell may have gaps between its marks, so its centre is a mean and needn't be a level. Weight in a distant band can pull a mark far out, and the centre too.", "Densities of states are of both spins, and are converged to about 5%, except beside narrow peaks and in dips. Those at the Fermi level are averaged over about 0.1 eV, so beside a steep edge they take in its tail.", "The rest of the states lies in shells that aren't named, such as most elements' outer s, or in no orbital, as between the atoms. Most metals' empty p shells aren't projected on, so their neighbours' counts and shares take in part of that weight.", "The empty d shell of Ba is projected on for the shares, and not for the counts.", "The d shell of Ba is wide enough to take in part of the neighbours' states, so its weight at the Fermi level can be too high.", "These states are calculated without spin–orbit coupling, which would split Ba 5p and In 5p."], "structure": {"cell": {"a": 4.78, "c": 11.893}, "sites": [["Ba", "2g", 0, 0.5, 0.2555], ["Mg", "1a", 0, 0, 0], ["In", "1c", 0.5, 0.5, 0.5], ["In", "1d", 0, 0, 0.5], ["In", "2g", 0, 0.5, 0.8636], ["Al", "1b", 0.5, 0.5, 0], ["Al", "2g", 0, 0.5, 0.6324]], "relaxed_in": "r²SCAN", "starting_structure": "a calculated one from the Alexandria database"}, "values": {"filled_shells": {"Ba 5p": {"electrons_per_atom": 6.0, "centre_eV": -13.86, "lower_mark_eV": -14.0, "upper_mark_eV": -13.3}, "In 5s": {"electrons_per_atom": 1.2, "centre_eV": -5.78, "lower_mark_eV": -8.1, "upper_mark_eV": -2.2}, "In 5p": {"electrons_per_atom": 2.6, "centre_eV": -2.49, "lower_mark_eV": -6.7, "upper_mark_eV": -0.6}, "Al 3p": {"electrons_per_atom": 2.4, "centre_eV": -2.83, "lower_mark_eV": -7.4, "upper_mark_eV": -0.7}}, "states_at_the_fermi_level_per_eV_per_atom": 0.25, "mean_states_per_eV_per_atom_in_ranges_from_the_fermi_level": {"−1.5 to 0 eV": 0.46, "−0.3 to 0 eV": 0.26, "0 to 0.3 eV": 0.25, "0 to 1.5 eV": 0.38}, "shares_at_the_fermi_level_percent": {"In 5p": 45, "Ba 5d": 21, "Al 3p": 18, "In 5s": 8, "the rest": 9}, "states_at_the_fermi_level_per_eV_per_atom_of_its_element": {"Ba 5d": 0.26, "In 5s": 0.052, "In 5p": 0.28, "Al 3p": 0.14}}, "ground_state": {"method": "r²SCAN", "program": "our DFT code", "energy_above_hull_meV_per_atom": 17, "magnetic_order": "none"}, "notes_on_the_results": {"notes": ["Within 1.5 eV of the Fermi level the density of states, per eV and atom and averaged over about 0.1 eV, is highest (0.65) at −1.05 eV. Within 1.5 eV of the Fermi level it is lowest (0.14) at +0.40 eV."]}, "run_times": {"this_property": ["Our DFT code, r²SCAN single point with density of states, 2 runs (10 atoms, 192 k-points, 1,176-point k-mesh for the density of states): 32 to 33 s each on 16 vCPUs (AMD EPYC).", "Of these, the runs added for the analysis of the shells (methods run: r²SCAN) used 8.8 vCPU-minutes.", "Of these, the runs added for the analysis of the Fermi level (methods run: r²SCAN) used 8.5 vCPU-minutes.", "A calculation may also rest on runs that weren't added for it."]}}